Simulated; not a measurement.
{"material": "amorphous Al₀.₈Ga₀.₂O₁.₅ on monolayer MoSe₂", "family": "amorphous insulators on monolayer channels", "design": {"channel": "MoSe2", "host": "Al", "guest": "Ga", "share": 0.2, "nitrogen": 0}, "what": "one periodic stack of amorphous Al₀.₈Ga₀.₂O₁.₅ and monolayer MoSe₂, with two interfaces", "formula": "Al48Ga12Mo12H8O94Se24", "method": "A stack is periodic, with one perfect trigonal prismatic sheet of 12 formula units between the two faces of a film of the insulator. The film was melted and quenched alone by the learned potential PET-MAD, with every mass set to 25 u, and four hydrogens on each face, which extra anions balance (two H₂O in an oxide). Restraints kept it within 21 Å, the anions apart, and each hydrogen on an anion near its face. That potential, with D3's dispersion, laid the sheet on the film and set the stack's height. Then r²SCAN+rVV10 relaxed its atoms for up to about eight steps at Γ, and r²SCAN at one other k-point lined up the sheet and the film's middle by the potentials at their atoms. The insulator's edges are medians over 6 cells of the glass alone, which PET-MAD quenched and r²SCAN relaxed. They are from PBE0 with 1/ε∞ of exact exchange, in one snapshot of PET-MAD's zero-point and 300 K vibrations. The sheet is cut from the 2H crystal, as r²SCAN+rVV10 relaxes that. Its edges are the free sheet's in HSE06, each moved as spin–orbit coupling moves r²SCAN's. The code is our DFT code, but for the crystal, the spin–orbit shifts and the glass's ε∞, which are VASP's.", "check_against_measurements": {"summary": "This method failed its check, against 20 barriers for holes by photoemission on MoS₂ and WS₂ of one or more layers. A change of insulator was 1.31 eV off (root mean square), where 0.5 was allowed and predicting no change gives 1.28. The values were 1.0 eV off, and the worst, one each of TiO₂ and ZnO, 2.5 eV. Three changes of channel on silica were 0.95 eV off, against 0.57. Six conduction edges by internal photoemission were from 0.4 eV too low to 1.4 eV too high. These figures are from before hydrogen was tethered to the anions in the melt. The channel's gap, which the barrier for electrons subtracts, is unchecked, as are the density, the permittivity and the bonds.", "properties": {}}, "caveats": ["The barriers rest on the dipoles of the film's faces, which the potential and the assumed amount of hydrogen set, and the standard errors leave that out. The potential feels no long-range field, and nothing keeps a film unpolarised. So a stack's barriers are for the film's middle, between faces whose own can differ by 2 eV. An insulator that is grown on a sheet may meet it quite differently, and its screening of the sheet's gap isn't included.", "A stack has a gap if r²SCAN gives it over 0.3 eV at its one k-point. The others are averaged in, and the mean is unsound if they are the majority.", "By our own rule, a cell is partly crystallised if its cations' strongest Bragg peak is over half a perfect crystal's. Glassy ones have 0.15 to 0.4 of it, and some lie between.", "The hybrid's gaps of these glasses can miss those of real films by about 2 eV either way. Silica's is 9.9 eV against a measured 8.9 (Afanas'ev and Stesmans, 2000).", "The quick quench leaves defects in some films, such as molecules of water, or silicon with under four anions."], "this_stack": {"electron_barrier_ev": 0.933, "hole_barrier_ev": 3.87, "r2scan_gap_at_one_k_point_ev": 1.976}, "mean_of_all_stacks": {"electron_barrier_ev": 1.09, "hole_barrier_ev": 3.712, "percent_with_a_gap": 100.0}, "partly_crystallised": false, "strongest_bragg_peak_of_the_cations": 0.234, "closest_pair_across_without_hydrogen": {"atoms": "Se–Al", "angstrom": 2.58}, "hydrogens_on_no_anion": 0, "oxygens_with_two_or_more_hydrogens": 0, "quench_ps": 14.7, "structure_from_learned_potential": {"lattice_angstrom": [[11.46, 0.0, 0.0], [-5.73, 9.924, 0.0], [0.0, 0.0, 25.151]], "sites_fractional": [["Mo", 0.1734, 0.6824, 0.0651], ["Se", 0.8376, 0.346, 0.9992], ["Se", 0.8366, 0.3504, 0.1314], ["Mo", 0.3375, 0.0152, 0.0661], ["Se", 0.0068, 0.682, 0.999], ["Se", 0.0035, 0.6812, 0.1293], ["Mo", 0.1714, 0.1821, 0.067], ["Se", 0.8368, 0.8488, 0.0003], ["Se", 0.8379, 0.8469, 0.1308], ["Mo", 0.3381, 0.516, 0.0664], ["Se", 0.0054, 0.1841, 0.0019], ["Se", 0.0038, 0.1821, 0.1326], ["Mo", 0.5044, 0.849, 0.066], ["Se", 0.1713, 0.514, 1.0], ["Se", 0.1717, 0.5172, 0.132], ["Mo", 0.5041, 0.3478, 0.0657], ["Se", 0.1727, 0.018, 0.9999], ["Se", 0.1694, 0.0131, 0.1321], ["Mo", 0.6697, 0.6803, 0.0651], ["Se", 0.3375, 0.3494, 0.0019], ["Se", 0.3389, 0.3494, 0.1325], ["Mo", 0.8376, 0.0157, 0.0662], ["Se", 0.5032, 0.6816, 0.9998], ["Se", 0.5052, 0.6833, 0.1308], ["Mo", 0.6706, 0.1817, 0.0658], ["Se", 0.34, 0.8502, 0.0001], ["Se", 0.3369, 0.8481, 0.1317], ["Mo", 0.8365, 0.5133, 0.064], ["Se", 0.5037, 0.181, 1.0], ["Se", 0.5039, 0.1817, 0.132], ["Mo", 0.0057, 0.85, 0.0645], ["Se", 0.6692, 0.5136, 0.9987], ["Se", 0.6713, 0.514, 0.1297], ["Mo", 0.0043, 0.3496, 0.0667], ["Se", 0.671, 0.015, 0.0006], ["Se", 0.6709, 0.0156, 0.132], ["Al", 0.3996, 0.8336, 0.448], ["Al", 0.8661, 0.7014, 0.81], ["O", 0.8132, 0.1085, 0.3697], ["O", 0.7597, 0.1896, 0.4753], ["O", 0.2325, 0.9489, 0.5369], ["Al", 0.1967, 0.3828, 0.6498], ["O", 0.2942, 0.8654, 0.7707], ["O", 0.4118, 0.327, 0.7975], ["O", 0.2897, 0.4094, 0.4298], ["O", 0.0104, 0.0395, 0.5206], ["Al", 0.1608, 0.5726, 0.4263], ["O", 0.1608, 0.0888, 0.6092], ["O", 0.2001, 0.2903, 0.7106], ["Al", 0.4323, 0.0391, 0.3693], ["Al", 0.499, 0.3208, 0.3431], ["Al", 0.1014, 0.9592, 0.782], ["O", 0.1052, 0.4928, 0.4891], ["O", 0.988, 0.5365, 0.8678], ["Al", 0.9357, 0.3367, 0.482], ["O", 0.0073, 0.5351, 0.2322], ["Ga", 0.6875, 0.2237, 0.5463], ["O", 0.1781, 0.7502, 0.6911], ["Ga", 0.9945, 0.2573, 0.3742], ["Al", 0.2773, 0.1929, 0.8324], ["O", 0.4178, 0.1953, 0.5722], ["Al", 0.6896, 0.0776, 0.4215], ["Ga", 0.3768, 0.3387, 0.7252], ["Al", 0.2273, 0.1851, 0.3314], ["O", 0.2717, 0.204, 0.4949], ["O", 0.3265, 0.0185, 0.6427], ["O", 0.3298, 0.6877, 0.4078], ["O", 0.9125, 0.0636, 0.7244], ["O", 0.1524, 0.4518, 0.5921], ["O", 0.879, 0.3277, 0.5517], ["O", 0.7082, 0.9204, 0.5424], ["O", 0.2506, 0.2307, 0.8955], ["O", 0.1236, 0.124, 0.796], ["O", 0.1317, 0.1233, 0.3977], ["O", 0.1703, 0.6815, 0.5858], ["O", 0.5775, 0.651, 0.442], ["O", 0.6236, 0.3607, 0.2977], ["Al", 0.449, 0.2867, 0.5142], ["Al", 0.8529, 0.44, 0.7089], ["O", 0.6009, 0.2866, 0.4994], ["O", 0.328, 0.3614, 0.6183], ["Al", 0.6545, 0.5731, 0.4061], ["O", 0.4551, 0.9163, 0.3411], ["Ga", 0.5017, 0.913, 0.7638], ["O", 0.036, 0.775, 0.7864], ["O", 0.2872, 0.752, 0.5013], ["O", 0.455, 0.7583, 0.7279], ["Al", 0.8752, 0.8806, 0.878], ["Al", 0.6138, 0.3728, 0.6503], ["Al", 0.3282, 0.1941, 0.6292], ["O", 0.0992, 0.89, 0.3548], ["Al", 0.0655, 0.6766, 0.6373], ["O", 0.4281, 0.5766, 0.8175], ["O", 0.0444, 0.8776, 0.4496], ["Al", 0.8665, 0.9288, 0.5556], ["O", 0.931, 0.9477, 0.3261], ["Al", 0.0395, 0.6934, 0.8926], ["O", 0.4929, 0.0266, 0.7143], ["Al", 0.2937, 0.9331, 0.7032], ["Al", 0.909, 0.7384, 0.4831], ["O", 0.9066, 0.9637, 0.625], ["O", 0.6526, 0.5974, 0.3375], ["Al", 0.6006, 0.9351, 0.5887], ["O", 0.3819, 0.5883, 0.5381], ["Al", 0.5316, 0.5145, 0.7976], ["Al", 0.8848, 0.0902, 0.6573], ["O", 0.5933, 0.1508, 0.3991], ["O", 0.0148, 0.2484, 0.4496], ["Al", 0.9813, 0.3846, 0.6089], ["O", 0.7855, 0.2678, 0.7164], ["O", 0.5813, 0.9097, 0.4464], ["Al", 0.559, 0.6644, 0.3029], ["O", 0.9894, 0.6754, 0.5184], ["O", 0.6413, 0.832, 0.3177], ["O", 0.5896, 0.3934, 0.4067], ["O", 0.8939, 0.8793, 0.8045], ["O", 0.8969, 0.5729, 0.328], ["O", 0.8001, 0.7788, 0.5155], ["O", 0.8193, 0.6306, 0.4281], ["Al", 0.2244, 0.5862, 0.5442], ["O", 0.9668, 0.5333, 0.7588], ["O", 0.0006, 0.2623, 0.6469], ["O", 0.4872, 0.9409, 0.8391], ["Al", 0.3518, 0.7439, 0.3366], ["O", 0.5519, 0.0406, 0.5529], ["O", 0.1222, 0.2734, 0.3261], ["O", 0.8204, 0.9023, 0.4157], ["Ga", 0.4184, 0.5279, 0.4759], ["O", 0.376, 0.1497, 0.3528], ["O", 0.7157, 0.0448, 0.6401], ["O", 0.1797, 0.0873, 0.2748], ["O", 0.1453, 0.9735, 0.7125], ["Al", 0.7939, 0.9037, 0.7536], ["Al", 0.0598, 0.93, 0.2918], ["O", 0.6548, 0.257, 0.6205], ["O", 0.4499, 0.265, 0.6811], ["O", 0.9678, 0.0388, 0.9018], ["Al", 0.0515, 0.9436, 0.649], ["O", 0.5272, 0.6562, 0.632], ["Ga", 0.2662, 0.4422, 0.3503], ["O", 0.6983, 0.8444, 0.8804], ["Ga", 0.6491, 0.1442, 0.6783], ["Al", 0.913, 0.5629, 0.3969], ["O", 0.7879, 0.6252, 0.2378], ["O", 0.2789, 0.5431, 0.6869], ["Al", 0.1666, 0.2369, 0.4511], ["O", 0.7271, 0.4813, 0.6979], ["Al", 0.1291, 0.6987, 0.758], ["Ga", 0.6462, 0.6191, 0.677], ["O", 0.1975, 0.7096, 0.314], ["O", 0.6769, 0.9416, 0.7841], ["O", 0.101, 0.4514, 0.3751], ["Al", 0.4158, 0.7024, 0.661], ["Al", 0.7847, 0.9417, 0.3486], ["O", 0.2057, 0.8105, 0.8868], ["O", 0.9167, 0.7478, 0.8808], ["O", 0.6984, 0.5892, 0.814], ["O", 0.0088, 0.7879, 0.6248], ["O", 0.5551, 0.611, 0.2376], ["O", 0.491, 0.4523, 0.5211], ["O", 0.1959, 0.6065, 0.792], ["O", 0.3694, 0.3588, 0.3321], ["O", 0.3284, 0.9337, 0.4247], ["O", 0.8547, 0.4073, 0.43], ["Al", 0.1557, 0.7723, 0.5327], ["Al", 0.6726, 0.3049, 0.4356], ["O", 0.5083, 0.5173, 0.7269], ["O", 0.0254, 0.3229, 0.8014], ["O", 0.2608, 0.0319, 0.8259], ["O", 0.7593, 0.7721, 0.7117], ["O", 0.9572, 0.4986, 0.6489], ["O", 0.3866, 0.6096, 0.3205], ["Al", 0.7386, 0.5282, 0.2956], ["O", 0.4443, 0.8334, 0.6175], ["Al", 0.3158, 0.9139, 0.8398], ["Al", 0.0474, 0.6511, 0.2829], ["O", 0.7579, 0.1207, 0.8825], ["Ga", 0.3908, 0.0143, 0.5784], ["O", 0.0807, 0.6686, 0.4156], ["Al", 0.9982, 0.9502, 0.3948], ["Al", 0.166, 0.0637, 0.5383], ["Ga", 0.0532, 0.2146, 0.7604], ["Al", 0.1547, 0.8446, 0.4097], ["O", 0.0245, 0.7857, 0.2542], ["Al", 0.0302, 0.4728, 0.8126], ["Ga", 0.3365, 0.5953, 0.7624], ["Al", 0.6558, 0.9716, 0.8524], ["Ga", 0.6913, 0.8297, 0.4715], ["Al", 0.4676, 0.5131, 0.5865], ["O", 0.6077, 0.5006, 0.6158], ["H", 0.711, 0.6339, 0.2259], ["H", 0.0195, 0.4593, 0.2382], ["H", 0.926, 0.7316, 0.2403], ["H", 0.4816, 0.5243, 0.2277], ["H", 0.8513, 0.1466, 0.8869], ["H", 0.2652, 0.3195, 0.902], ["H", 0.6314, 0.7529, 0.8704], ["H", 0.064, 0.1012, 0.8995]]}, "structure_after_r2scan": {"lattice_angstrom": [[11.46, 0.0, 0.0], [-5.73, 9.924, 0.0], [0.0, 0.0, 25.151]], "sites_fractional": [["Mo", 0.1815, 0.69, 0.0631], ["Se", 0.8453, 0.354, 0.9966], ["Se", 0.8428, 0.3565, 0.1297], ["Mo", 0.3442, 0.0224, 0.0633], ["Se", 0.0141, 0.6882, 0.9972], ["Se", 0.0113, 0.689, 0.1274], ["Mo", 0.1785, 0.1897, 0.0643], ["Se", 0.844, 0.8563, 0.9978], ["Se", 0.8461, 0.8556, 0.1289], ["Mo", 0.3456, 0.5244, 0.0645], ["Se", 0.0131, 0.1934, 0.9989], ["Se", 0.0116, 0.1901, 0.1305], ["Mo", 0.5129, 0.8575, 0.0639], ["Se", 0.1796, 0.522, 0.9976], ["Se", 0.1796, 0.5249, 0.1305], ["Mo", 0.5118, 0.3554, 0.063], ["Se", 0.1798, 0.0259, 0.9968], ["Se", 0.1774, 0.0213, 0.1297], ["Mo", 0.6779, 0.6881, 0.063], ["Se", 0.3455, 0.3586, 0.9994], ["Se", 0.3465, 0.3566, 0.1303], ["Mo", 0.8456, 0.024, 0.0636], ["Se", 0.5107, 0.6893, 0.9975], ["Se", 0.5137, 0.6921, 0.1294], ["Mo", 0.6786, 0.1894, 0.0631], ["Se", 0.3483, 0.8576, 0.9975], ["Se", 0.3454, 0.8568, 0.1299], ["Mo", 0.8434, 0.5204, 0.062], ["Se", 0.5112, 0.1884, 0.9968], ["Se", 0.5115, 0.1888, 0.1293], ["Mo", 0.0133, 0.8578, 0.0621], ["Se", 0.6765, 0.5213, 0.9961], ["Se", 0.6777, 0.5204, 0.128], ["Mo", 0.0118, 0.3581, 0.0646], ["Se", 0.6786, 0.0225, 0.9976], ["Se", 0.6795, 0.0243, 0.1299], ["Al", 0.397, 0.8291, 0.4486], ["Al", 0.8669, 0.703, 0.8127], ["O", 0.8101, 0.1037, 0.3705], ["O", 0.7574, 0.187, 0.4756], ["O", 0.2318, 0.9443, 0.5386], ["Al", 0.1952, 0.3803, 0.6499], ["O", 0.2941, 0.8674, 0.7715], ["O", 0.412, 0.3285, 0.7976], ["O", 0.2861, 0.4047, 0.4307], ["O", 0.0102, 0.0337, 0.5219], ["Al", 0.1579, 0.568, 0.4264], ["O", 0.1605, 0.0877, 0.6104], ["O", 0.1992, 0.2896, 0.7106], ["Al", 0.4304, 0.035, 0.3696], ["Al", 0.4966, 0.3162, 0.3444], ["Al", 0.1013, 0.9594, 0.7829], ["O", 0.1019, 0.4885, 0.4892], ["O", 0.9864, 0.541, 0.8675], ["Al", 0.9329, 0.332, 0.4824], ["O", 0.0011, 0.5288, 0.2329], ["Ga", 0.6861, 0.224, 0.5481], ["O", 0.1793, 0.7498, 0.6918], ["Ga", 0.9912, 0.2525, 0.3745], ["Al", 0.2769, 0.1943, 0.8327], ["O", 0.4141, 0.1895, 0.572], ["Al", 0.6872, 0.0735, 0.4225], ["Ga", 0.3755, 0.3386, 0.7256], ["Al", 0.2253, 0.1811, 0.3321], ["O", 0.2702, 0.2002, 0.4953], ["O", 0.3269, 0.0197, 0.6444], ["O", 0.3268, 0.6838, 0.4082], ["O", 0.9119, 0.0631, 0.7253], ["O", 0.1502, 0.4473, 0.5917], ["O", 0.8773, 0.3249, 0.5524], ["O", 0.7064, 0.9163, 0.5433], ["O", 0.2458, 0.2346, 0.8945], ["O", 0.124, 0.1243, 0.7956], ["O", 0.1297, 0.119, 0.3984], ["O", 0.168, 0.677, 0.5867], ["O", 0.575, 0.6462, 0.4427], ["O", 0.624, 0.3556, 0.3007], ["Al", 0.4478, 0.2835, 0.5148], ["Al", 0.8548, 0.4355, 0.7103], ["O", 0.6023, 0.2875, 0.5008], ["O", 0.3268, 0.3597, 0.6184], ["Al", 0.6516, 0.5679, 0.4069], ["O", 0.4521, 0.9119, 0.3411], ["Ga", 0.4996, 0.9126, 0.7645], ["O", 0.0347, 0.7754, 0.7868], ["O", 0.2843, 0.7473, 0.5018], ["O", 0.4499, 0.7587, 0.7271], ["Al", 0.8748, 0.8836, 0.8801], ["Al", 0.6159, 0.3773, 0.6523], ["Al", 0.329, 0.1916, 0.6298], ["O", 0.0971, 0.8863, 0.355], ["Al", 0.0645, 0.6742, 0.6386], ["O", 0.4288, 0.5787, 0.8167], ["O", 0.041, 0.8719, 0.4496], ["Al", 0.865, 0.9247, 0.5565], ["O", 0.9282, 0.9437, 0.3267], ["Al", 0.0395, 0.6958, 0.8952], ["O", 0.4933, 0.028, 0.7151], ["Al", 0.2928, 0.9333, 0.7044], ["Al", 0.9065, 0.7337, 0.4835], ["O", 0.9058, 0.9622, 0.6257], ["O", 0.6489, 0.5914, 0.3384], ["Al", 0.5999, 0.9346, 0.5891], ["O", 0.3787, 0.5844, 0.538], ["Al", 0.5323, 0.5157, 0.7977], ["Al", 0.8829, 0.088, 0.6583], ["O", 0.5898, 0.146, 0.4006], ["O", 0.0116, 0.243, 0.4501], ["Al", 0.98, 0.3816, 0.6096], ["O", 0.7921, 0.2632, 0.716], ["O", 0.5786, 0.9053, 0.4474], ["Al", 0.5552, 0.6576, 0.3031], ["O", 0.9868, 0.6715, 0.5193], ["O", 0.638, 0.8252, 0.3182], ["O", 0.5848, 0.3881, 0.4086], ["O", 0.891, 0.8784, 0.8054], ["O", 0.8952, 0.5702, 0.3284], ["O", 0.798, 0.7749, 0.516], ["O", 0.8168, 0.6262, 0.4286], ["Al", 0.2209, 0.5815, 0.5441], ["O", 0.9709, 0.5327, 0.7587], ["O", 0.9996, 0.2591, 0.6469], ["O", 0.4869, 0.9424, 0.8398], ["Al", 0.3491, 0.7393, 0.3366], ["O", 0.553, 0.0413, 0.5535], ["O", 0.1192, 0.2684, 0.3268], ["O", 0.8179, 0.8977, 0.4161], ["Ga", 0.4158, 0.523, 0.4763], ["O", 0.3734, 0.1448, 0.3529], ["O", 0.7141, 0.043, 0.6405], ["O", 0.1765, 0.0835, 0.2758], ["O", 0.1441, 0.9727, 0.7133], ["Al", 0.7927, 0.9041, 0.7549], ["Al", 0.0569, 0.9259, 0.2919], ["O", 0.6534, 0.2586, 0.6216], ["O", 0.4502, 0.267, 0.6814], ["O", 0.9667, 0.0463, 0.8986], ["Al", 0.0508, 0.9426, 0.6501], ["O", 0.517, 0.6575, 0.6309], ["Ga", 0.2626, 0.4371, 0.3506], ["O", 0.6986, 0.8501, 0.8816], ["Ga", 0.6495, 0.1448, 0.6791], ["Al", 0.9107, 0.5592, 0.3971], ["O", 0.785, 0.6203, 0.2387], ["O", 0.2736, 0.5417, 0.6866], ["Al", 0.164, 0.2319, 0.4518], ["O", 0.7287, 0.4745, 0.7006], ["Al", 0.1291, 0.6996, 0.7593], ["Ga", 0.636, 0.6264, 0.6764], ["O", 0.1945, 0.7032, 0.314], ["O", 0.6745, 0.9408, 0.7843], ["O", 0.0979, 0.4464, 0.3756], ["Al", 0.4048, 0.7035, 0.6604], ["Al", 0.7811, 0.9363, 0.3489], ["O", 0.2056, 0.8116, 0.8874], ["O", 0.9178, 0.752, 0.8824], ["O", 0.6991, 0.5907, 0.8139], ["O", 0.0099, 0.7872, 0.6258], ["O", 0.5484, 0.6001, 0.2388], ["O", 0.4889, 0.4489, 0.5224], ["O", 0.1983, 0.6105, 0.7938], ["O", 0.3672, 0.3545, 0.3341], ["O", 0.3259, 0.9292, 0.4249], ["O", 0.8525, 0.4041, 0.4302], ["Al", 0.1531, 0.7679, 0.5336], ["Al", 0.6709, 0.3008, 0.4368], ["O", 0.5065, 0.518, 0.7268], ["O", 0.0315, 0.3272, 0.8023], ["O", 0.2608, 0.0334, 0.8266], ["O", 0.7533, 0.7771, 0.71], ["O", 0.9573, 0.4962, 0.6495], ["O", 0.3832, 0.6044, 0.3211], ["Al", 0.7361, 0.5232, 0.296], ["O", 0.4394, 0.8389, 0.6171], ["Al", 0.3162, 0.9159, 0.841], ["Al", 0.0447, 0.6466, 0.2828], ["O", 0.7596, 0.1299, 0.8777], ["Ga", 0.3898, 0.0065, 0.5809], ["O", 0.0784, 0.6645, 0.4159], ["Al", 0.9958, 0.9459, 0.395], ["Al", 0.1672, 0.061, 0.5398], ["Ga", 0.0527, 0.2151, 0.761], ["Al", 0.1521, 0.8402, 0.4098], ["O", 0.0218, 0.7815, 0.2547], ["Al", 0.0326, 0.4754, 0.8141], ["Ga", 0.3344, 0.5951, 0.7624], ["Al", 0.6558, 0.9751, 0.8525], ["Ga", 0.6895, 0.8253, 0.472], ["Al", 0.4634, 0.5112, 0.5868], ["O", 0.6066, 0.5054, 0.6183], ["H", 0.7079, 0.6246, 0.2244], ["H", 0.03, 0.4636, 0.2352], ["H", 0.9246, 0.7274, 0.24], ["H", 0.4665, 0.525, 0.2257], ["H", 0.851, 0.1533, 0.8858], ["H", 0.2664, 0.3253, 0.9015], ["H", 0.6281, 0.7573, 0.8759], ["H", 0.0626, 0.1113, 0.8972]]}, "definitions": "The barrier for holes is the channel's valence edge less the insulator's, and that for electrons is the insulator's conduction edge less the channel's. By our own rule, the glass's valence edge passes over one filled level for every 20 anions, which in oxides usually puts it 0.2 to 0.7 eV under the highest, and with nitrogen can put it further. Its conduction edge passes over up to as many empty levels that are spread over fewer than ten atoms.", "run_times": ["r²SCAN and HSE06 on the channel in our DFT code, 2 runs (3 to 12 atoms): 10 to 58 s each on 16 vCPUs (AMD EPYC).", "melt, quench and vibrations of the glass with PET-MAD, 6 runs (125 atoms): 2,874 to 4,564 s each on 4 vCPUs (AMD EPYC).", "r²SCAN relaxation of the glass in our DFT code, 6 runs (125 atoms): 117 to 201 s each on 16 vCPUs (AMD EPYC).", "levels of the glass in our DFT code, once with HSE06 and twice with dielectric-dependent PBE0, 6 runs (125 atoms): 174 to 413 s each on 16 vCPUs (AMD EPYC, Intel Xeon).", "melt and quench of the film with PET-MAD, 16 runs (162 atoms): 1,390 to 3,641 s each on 4 vCPUs (AMD EPYC, Intel Xeon).", "relaxation of the sheet on the film with PET-MAD and D3, 16 runs (198 atoms): 428 to 922 s each on 4 vCPUs (AMD EPYC, Intel Xeon).", "r²SCAN+rVV10 relaxation of the stack in our DFT code, 16 runs (198 atoms): 62 to 133 s each on 16 vCPUs (AMD EPYC)."]}